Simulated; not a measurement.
{"formula": "RbOs3O9", "space_group": "P6/mmm", "property": "relaxed structure and formation energy", "method": {"name": "r²SCAN", "program": "dft", "known_error": "On oxides and halides in our tests, it missed measured formation enthalpies by 0.07 eV per atom and volumes by 1% on average. Its competing phases and elements may have used any of our builds. Put on one zero, their energies agreed within 0.13 meV per atom in nine of ten, but about one magnetic run in fifty ended in another state."}, "notes": ["A learned potential took the relaxation's first steps, and DFT finished it. No distortion of lower symmetry was looked for, except any that an order of spins or orbitals brings, so the crystal may be unstable against one.", "The values with spin–orbit coupling rest on a further run, with no atom moved. All the others leave it out.", "The hull is built from a list of measured and predicted phases of these elements, in the same method. Most of those were relaxed by a learned potential and then loosely by DFT, which in a few left the potential's cell as it was.", "In our tests the cohesive energies of 22 transition metals missed by 0.4 eV per atom on average, and a compound carries its elements' errors in proportion.", "The states at the Fermi level are averaged over about 0.1 eV.", "A label such as O1 counts that element's sites, in the structure's order.", "The formation energy is relative to bcc Rb, hcp Os and O₂ molecules.", "Our list of phases has no other structure of this formula, so none was compared."], "structure": {"cell": {"a": 7.292, "c": 3.724}, "sites": [["Rb", "1a", 0, 0, 0], ["Os", "3g", 0.5, 0, 0.5], ["O", "3f", 0.5, 0, 0], ["O", "6m", 0.2073, 0.4146, 0.5]], "relaxed_in": "r²SCAN", "before_relaxation": {"source": "a guess, made by putting other elements into another crystal's structure, and relaxing or resizing it with learned potentials", "space_group": "P6/mmm", "cell": {"a": 7.302, "c": 3.709}, "sites": [["Rb", "1a", 0, 0, 0], ["Os", "3g", 0.5, 0, 0.5], ["O", "3f", 0.5, 0, 0], ["O", "6m", 0.206, 0.412, 0.5]]}}, "values": {"formation_energy_eV_per_atom": -1.274, "energy_above_hull_meV_per_atom": 0, "cohesive_energy_eV_per_atom": 5.17, "band_gap_eV": 0.0, "states_at_fermi_level_per_eV_per_atom": 0.37, "unenhanced_sommerfeld_coefficient_mJ_per_K2_per_mol_of_atoms": 0.86, "density_g_per_cm3": 7.75, "volume_Å3_per_atom": 13.19, "magnetic_order": "none", "formation_energy_with_spin_orbit_eV_per_atom": -1.281, "band_gap_with_spin_orbit_eV": 0.0, "states_at_fermi_level_with_spin_orbit_per_eV_per_atom": 0.4, "dimensions_of_bonding": 3, "is_polar": false, "nearest_neighbours_Å": {"Os–O": 1.86, "Rb–O": 3.21}, "neighbours": {"Rb": "18 O (12 at 3.21 and 6 at 3.65 Å)", "Os": "6 O (2 at 1.86 and 4 at 1.90 Å) [OsO₆ octahedron]", "O1": "2 Os at 1.86 Å (180° apart) and 2 Rb at 3.65 Å", "O2": "2 Os at 1.90 Å (147° apart) and 2 Rb at 3.21 Å"}, "shortest_distances_of_other_pairs_Å": {"Os–Os": 3.65, "Rb–Rb": 3.72}, "lowest_mixture_of_other_formulas": [{"formula": "Rb5Os18O54", "space_group": "P6/mmm", "share_of_atoms": 0.74, "formation_energy_eV_per_atom": -1.241, "structure_is_by_analogy": true}, {"formula": "RbOs2O6", "space_group": "Fd-3m", "share_of_atoms": 0.26, "formation_energy_eV_per_atom": -1.338, "structure_is_from": "the Materials Project"}], "energy_above_that_mixture_meV_per_atom": -8}, "notes_on_the_results": {"notes": ["Through its 6 O, Os shares corners with 6 Os (Os–O–Os 147 to 180°). That count leaves out Rb.", "The relaxed crystal is itself among the listed phases, one built by analogy with a form of RbW₃O₉.", "Weak moments appear on a coarse mesh of k-points, but not on the finest."]}, "run_times": {"relaxation_and_ground_state": ["The learned potential PET-MAD, first guess at the structure, which DFT may not use (13 atoms): 12 s on 4 vCPUs (AMD EPYC).", "r²SCAN single point, 7 runs: from 7 s (13 atoms, 128 k-points, light settings) to 21 s (26 atoms, 4×4×4 k-mesh, spin-polarised, light settings) on 4 vCPUs (Intel Xeon), summing to 1.7 min.", "r²SCAN single point, 9 runs (spin-polarised): from 15 s (13 atoms, 637 k-points) to 99 s (26 atoms, 384 k-points) on 16 vCPUs (Intel Xeon), summing to 5.0 min.", "r²SCAN relaxation, 4 runs: from 7 s (13 atoms, 637 k-points, 4 steps) to 2.8 min (26 atoms, 384 k-points, spin-polarised, 4 steps) on 16 vCPUs (Intel Xeon), summing to 3.4 min.", "r²SCAN single point with band energies (13 atoms, 396 k-points, bands at 132 k-points): 10 s on 16 vCPUs (Intel Xeon).", "r²SCAN single point with density of states (13 atoms, 128 k-points, 1,024-point k-mesh for the density of states): 19 s on 4 vCPUs (Intel Xeon).", "r²SCAN+SOC single point with density of states (13 atoms, 128 k-points, 1,024-point k-mesh for the density of states): 21 s on 16 vCPUs (Intel Xeon).", "Together these used 2.5 vCPU-hours."]}}